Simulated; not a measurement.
{"formula": "SrYAg2", "space_group": "P4/mmm", "property": "electric field gradients and quadrupole couplings", "method": {"name": "r²SCAN", "program": "dft", "known_error": "In our tests on 74 crystals, 83 quadrupole couplings of various elements lay typically 10% from the measured ones, and within 25% four times in five, though small ones can be far off."}, "notes": ["The gradients are for atoms at rest. Vzz is the tensor's principal value of largest size. A coupling is the size of eQVzz/h, for the isotope's tabulated quadrupole moment Q (Stone, IAEA, INDC(NDS)-0833, 2021)."], "caution": "Some of these results are doubtful; see the notes after them.", "structure": {"cell": {"a": 3.745, "c": 7.589}, "sites": [["Sr", "1a", 0, 0, 0], ["Y", "1b", 0, 0, 0.5], ["Ag", "2h", 0.5, 0.5, 0.2916]], "relaxed_in": "r²SCAN", "starting_structure": "a calculated one from the Alexandria database"}, "values": {"sites": {"Sr": {"Vzz_1e21_V_per_m2": -4.27, "asymmetry": 0.0, "Vzz_axis": "along c (towards a neighbouring Y)", "isotope": "87Sr", "quadrupole_coupling_size_MHz": 31.5, "highest_NQR_line_MHz": 5.25}, "Y": {"Vzz_1e21_V_per_m2": 2.95, "asymmetry": 0.0}, "Ag": {"Vzz_1e21_V_per_m2": -1.98, "asymmetry": 0.0}}}, "ground_state": {"method": "r²SCAN", "program": "dft", "energy_above_hull_meV_per_atom": 36, "magnetic_order": "none"}, "notes_on_the_results": {"notes": ["At Y and Ag, a coarser mesh of k-points may change the gradient by up to a quarter, or by 0.04 × 10²¹ V/m² where it is small."]}, "run_times": {"this_property": ["r²SCAN single point with electric field gradients (4 atoms, 9,702 k-points): 16 s on 16 vCPUs (AMD EPYC).", "r²SCAN single point with electric field gradients (4 atoms, 3,584 k-points): 24 s on 4 vCPUs (AMD EPYC).", "Together these used 5.9 vCPU-minutes."]}}